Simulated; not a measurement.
{"formula": "Rb3Pr2TbS6", "space_group": "C2/m", "property": "band gap", "method": {"name": "HSE06, without phonons or spin–orbit coupling", "program": "our DFT code", "known_error": "In our tests on six semiconductors with 4f electrons in the core, HSE06's gap was narrower than the measured one, mostly an edge of absorption, by 0.35 eV on average and by up to 0.6."}, "notes": ["Real 4f levels can lie within the gap, and absorb light below it.", "Coordinates of k are in the reciprocal axes of the conventional cell.", "The remaining notes are on the crystal's structure and ground state.", "Pr and Tb are calculated as trivalent, with their 4f electrons held in the core, so those moments and levels are left out. Their PAW files are pslibrary's, regenerated with an added f projector that was set by agreement with VASP."], "values": {"band_gap_eV": 3.13, "gap_type": "indirect", "valence_top_at": "Γ", "conduction_bottom_at": "zone-boundary point k = (0, 1, 0)", "least_direct_gap_eV": 3.44, "least_direct_gap_at": "zone-boundary point k = (0.5, 0.5, −0.5)"}, "structure": {"cell": {"a": 7.228, "b": 12.519, "c": 7.999, "beta": 107.54}, "sites": [["Rb", "2a", 0, 0, 0], ["Rb", "4g", 0, 0.3319, 0], ["Pr", "4h", 0, 0.1666, 0.5], ["Tb", "2d", 0, 0.5, 0.5], ["S", "4i", 0.2428, 0, 0.6992], ["S", "8j", 0.2283, 0.3381, 0.6991]], "relaxed_in": "r²SCAN+rVV10", "starting_structure": "a calculated one from the Alexandria database"}, "ground_state": {"method": "r²SCAN+rVV10", "program": "our DFT code", "energy_above_hull_meV_per_atom": 4, "band_gap_eV": 2.54, "magnetic_order_without_4f_moments": "none"}, "run_times": {"this_property": ["Our DFT code, HSE06 single point with band energies (12 atoms, 30 k-points, bands at 4 k-points): 3.8 min on 16 vCPUs (Intel Xeon)."]}}